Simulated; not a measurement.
{"material": "amorphous Mg₀.₆Si₀.₄O₁.₂N₀.₁₃ on 4H-SiC", "family": "amorphous insulators on GaN and silicon carbide", "design": {"channel": "4H-SiC", "host": "Mg", "guest": "Si", "share": 0.4, "nitrogen": 0.1}, "what": "one cell of amorphous Mg₀.₆Si₀.₄O₁.₂N₀.₁₃", "formula": "Mg33N8O65Si22", "method": "Quenched from the melt with the learned potential PET-MAD, which also gave the vibrations, and relaxed with its cell in r²SCAN (our DFT code). The gap with vibrations is from one snapshot, so its difference from the gap at rest is noisy. A gap is at Γ. It passes over one filled level for every 20 anions, and up to as many empty ones that are spread over fewer than ten atoms. The optical permittivity is from r²SCAN in VASP.", "check_against_measurements": {"summary": "Barriers for holes were compared with 18 photoemission values from three groups, mostly of simple oxides on GaN. A change of insulator within one group's values was 0.63 eV off, against 1.03 eV for predicting no change, but among the metal oxides alone it was hardly better than predicting no change. Barriers for electrons failed the same check (1.6 eV off, no better than no change), and oxynitrides, the interface's own dipole and the other properties are unchecked.", "properties": {"barrier for holes": {"bar": "missed, with an error in a change of 0.63 eV, where 0.5 was allowed and predicting no change gives 1.03", "least_change_taken_as_resolved": "0.65 eV"}}, "failed": {"barrier for electrons": "an error in a change of 1.63 eV, against a bar of 0.50 and 1.60 for predicting no change"}}, "known_limit": "Against 12 measured cases on GaN and SiC, ten of this method's conduction edges were within about 0.8 eV, as often high as low. MgO's was about 3 eV too low, and that of an oxide of Al and Ti 1.5 eV too high. So a change in the barrier for electrons between insulators was no better than predicting none.", "caveats": ["By our own rule, a cell is partly crystallised if its cations' strongest Bragg peak is over half a perfect crystal's. Glassy ones have 0.15 to 0.4 of it, and some lie between.", "The hybrid's gaps of these glasses can miss those of real films by about 2 eV either way. Silica's is 9.9 eV against a measured 8.9 (Afanas'ev and Stesmans, 2000), and MgO's barriers on GaN are 2.3 eV for holes and 0.1 for electrons, against a measured 1.2 and 2.8 (Supardan and colleagues, 2019)."], "quench_ps": 13.8, "partly_crystallised": false, "density_g_cm3": 2.748, "optical_permittivity_zz": 2.661, "gap_ev": {"r2scan": 3.756, "hse06": 4.677, "dielectric_dependent_pbe0": 6.528, "dielectric_dependent_pbe0_with_vibrations": 6.523}, "cations": {"Mg": {"anions_around": 4.606, "median_bond_angstrom": 2.045}, "Si": {"anions_around": 4.0, "median_bond_angstrom": 1.638}}, "largest_force_left_ev_angstrom": 0.034, "structure_from_learned_potential": {"lattice_angstrom": [[11.638, 0.0, 0.0], [0.0, 11.638, 0.0], [0.0, 0.0, 11.638]], "sites_fractional": [["O", 0.4868, 0.648, 0.6893], ["Si", 0.2306, 0.3506, 0.3594], ["O", 0.2945, 0.1274, 0.123], ["Mg", 0.5732, 0.2063, 0.8385], ["O", 0.6122, 0.9008, 0.595], ["O", 0.058, 0.472, 0.8482], ["O", 0.0662, 0.5572, 0.2631], ["O", 0.6354, 0.8359, 0.3449], ["Mg", 0.3137, 0.5857, 0.7256], ["Mg", 0.8331, 0.5145, 0.7174], ["O", 0.1322, 0.3178, 0.7048], ["O", 0.1199, 0.0194, 0.174], ["O", 0.3884, 0.3532, 0.089], ["O", 0.1805, 0.6568, 0.0621], ["Si", 0.3087, 0.9504, 0.41], ["O", 0.2092, 0.6853, 0.3886], ["Mg", 0.0286, 0.4021, 0.2075], ["N", 0.6597, 0.0728, 0.7573], ["Mg", 0.9194, 0.344, 0.5404], ["Mg", 0.3052, 0.8463, 0.7406], ["Mg", 0.6237, 0.9271, 0.876], ["Si", 0.1449, 0.9899, 0.5973], ["Si", 0.6637, 0.1207, 0.2291], ["Si", 0.8021, 0.9995, 0.0483], ["Mg", 0.5622, 0.3854, 0.4218], ["Mg", 0.0215, 0.1876, 0.7405], ["O", 0.3856, 0.8294, 0.4272], ["Mg", 0.3563, 0.0913, 0.7838], ["Si", 0.8478, 0.5119, 0.0154], ["Mg", 0.6531, 0.4342, 0.9126], ["O", 0.0251, 0.8237, 0.2447], ["O", 0.1465, 0.3999, 0.4601], ["O", 0.3886, 0.5684, 0.1488], ["N", 0.6083, 0.5641, 0.4877], ["Mg", 0.1466, 0.2068, 0.1208], ["O", 0.1655, 0.3146, 0.9824], ["O", 0.9717, 0.4647, 0.6401], ["O", 0.8079, 0.9004, 0.693], ["O", 0.7915, 0.1239, 0.9905], ["Mg", 0.9228, 0.1124, 0.514], ["Si", 0.9972, 0.9584, 0.2155], ["O", 0.8106, 0.665, 0.6333], ["N", 0.4012, 0.725, 0.9807], ["O", 0.4014, 0.0317, 0.4715], ["Mg", 0.5278, 0.6645, 0.8514], ["Mg", 0.4349, 0.1895, 0.0726], ["Mg", 0.5682, 0.6841, 0.3495], ["Mg", 0.8141, 0.7408, 0.9128], ["O", 0.7988, 0.537, 0.8814], ["Si", 0.9061, 0.1783, 0.2864], ["O", 0.357, 0.2319, 0.6617], ["O", 0.9507, 0.0383, 0.799], ["O", 0.5731, 0.1949, 0.155], ["O", 0.3098, 0.4549, 0.3003], ["O", 0.9565, 0.787, 0.8124], ["Si", 0.8833, 0.6926, 0.5171], ["O", 0.4835, 0.3696, 0.7992], ["O", 0.0446, 0.8994, 0.6487], ["Si", 0.4556, 0.3382, 0.6655], ["Mg", 0.6079, 0.8645, 0.1772], ["O", 0.5551, 0.5603, 0.9819], ["Mg", 0.5455, 0.9416, 0.4426], ["Mg", 0.0915, 0.7134, 0.6995], ["Si", 0.0872, 0.4487, 0.7135], ["O", 0.2727, 0.7414, 0.6117], ["O", 0.9368, 0.2475, 0.4059], ["O", 0.7217, 0.4112, 0.3656], ["O", 0.7628, 0.8959, 0.9679], ["Mg", 0.8573, 0.2628, 0.0617], ["O", 0.4087, 0.9215, 0.8478], ["O", 0.1661, 0.5522, 0.6696], ["N", 0.9618, 0.4264, 0.0478], ["O", 0.2229, 0.7276, 0.8318], ["O", 0.7116, 0.9987, 0.1609], ["O", 0.7692, 0.4242, 0.5837], ["Si", 0.4063, 0.4352, 0.1963], ["O", 0.9635, 0.2613, 0.8883], ["O", 0.4093, 0.6278, 0.4674], ["O", 0.2463, 0.9962, 0.6946], ["Mg", 0.7114, 0.2711, 0.6469], ["Mg", 0.2067, 0.2597, 0.5695], ["O", 0.8465, 0.5837, 0.433], ["O", 0.6138, 0.0662, 0.3458], ["Mg", 0.6774, 0.3574, 0.2089], ["O", 0.6554, 0.7614, 0.8311], ["O", 0.4062, 0.465, 0.6124], ["N", 0.5532, 0.2925, 0.568], ["O", 0.8786, 0.2191, 0.6486], ["Si", 0.9383, 0.9104, 0.7494], ["Mg", 0.053, 0.8184, 0.4149], ["Mg", 0.0139, 0.6765, 0.1463], ["O", 0.2897, 0.914, 0.05], ["Si", 0.2567, 0.0005, 0.1544], ["O", 0.5574, 0.7019, 0.1735], ["Mg", 0.0935, 0.5599, 0.4381], ["Mg", 0.2273, 0.6036, 0.2267], ["Mg", 0.3325, 0.3624, 0.9267], ["O", 0.7418, 0.4253, 0.0648], ["O", 0.5251, 0.9173, 0.0349], ["O", 0.8703, 0.645, 0.0572], ["Si", 0.4905, 0.5745, 0.5699], ["Mg", 0.7766, 0.9379, 0.3876], ["O", 0.4212, 0.1809, 0.9075], ["O", 0.1631, 0.3093, 0.2494], ["Mg", 0.6859, 0.7683, 0.6698], ["N", 0.1787, 0.9349, 0.4676], ["N", 0.7757, 0.2121, 0.2324], ["Si", 0.0415, 0.3664, 0.941], ["Si", 0.7393, 0.4997, 0.4694], ["O", 0.5248, 0.4171, 0.2621], ["Mg", 0.4372, 0.1824, 0.5033], ["Si", 0.4857, 0.6395, 0.0731], ["O", 0.7688, 0.0454, 0.5288], ["O", 0.708, 0.3039, 0.8204], ["Si", 0.2632, 0.6569, 0.9489], ["Si", 0.3076, 0.7243, 0.4784], ["O", 0.3155, 0.9561, 0.2708], ["O", 0.8733, 0.8139, 0.4532], ["Mg", 0.8171, 0.1618, 0.8275], ["Si", 0.4055, 0.875, 0.9814], ["Si", 0.7072, 0.9956, 0.6442], ["O", 0.9275, 0.9642, 0.0949], ["O", 0.3076, 0.5341, 0.8927], ["O", 0.3106, 0.2602, 0.4269], ["O", 0.9832, 0.2251, 0.1754], ["O", 0.0897, 0.1191, 0.5874], ["O", 0.023, 0.6837, 0.5339], ["N", 0.9274, 0.0333, 0.3216]]}, "structure_after_r2scan": {"lattice_angstrom": [[11.889, 0.07, 0.289], [0.07, 11.738, 0.026], [0.289, 0.026, 11.144]], "sites_fractional": [["O", 0.4693, 0.6374, 0.6929], ["Si", 0.229, 0.3332, 0.3529], ["O", 0.2829, 0.1287, 0.0954], ["Mg", 0.5667, 0.2113, 0.8291], ["O", 0.6196, 0.8992, 0.5962], ["O", 0.0551, 0.4809, 0.8387], ["O", 0.0685, 0.5503, 0.2833], ["O", 0.642, 0.8429, 0.3408], ["Mg", 0.3046, 0.5978, 0.7253], ["Mg", 0.8463, 0.513, 0.7184], ["O", 0.1258, 0.3119, 0.7045], ["O", 0.1174, 0.0189, 0.1738], ["O", 0.3926, 0.3535, 0.0849], ["O", 0.1799, 0.6533, 0.0737], ["Si", 0.3117, 0.9593, 0.4158], ["O", 0.2181, 0.6818, 0.3901], ["Mg", 0.0231, 0.3985, 0.225], ["N", 0.6589, 0.0704, 0.7645], ["Mg", 0.9258, 0.3425, 0.5375], ["Mg", 0.2966, 0.8511, 0.7428], ["Mg", 0.6235, 0.9274, 0.8817], ["Si", 0.1397, 0.9896, 0.6028], ["Si", 0.6529, 0.1262, 0.2311], ["Si", 0.8018, 0.9969, 0.057], ["Mg", 0.564, 0.3971, 0.4323], ["Mg", 0.0142, 0.1894, 0.7461], ["O", 0.3841, 0.8357, 0.4048], ["Mg", 0.3529, 0.0947, 0.7765], ["Si", 0.8515, 0.5164, 0.0261], ["Mg", 0.6628, 0.4375, 0.9197], ["O", 0.0273, 0.8229, 0.2461], ["O", 0.1477, 0.3787, 0.4644], ["O", 0.3931, 0.5668, 0.1582], ["N", 0.6215, 0.5802, 0.4953], ["Mg", 0.1377, 0.2073, 0.1065], ["O", 0.1629, 0.3215, 0.9717], ["O", 0.9834, 0.4675, 0.6242], ["O", 0.8094, 0.9041, 0.6946], ["O", 0.7946, 0.1178, 0.9926], ["Mg", 0.9224, 0.1105, 0.5094], ["Si", 0.9977, 0.9559, 0.2153], ["O", 0.8221, 0.6636, 0.6433], ["N", 0.3994, 0.7223, 0.9825], ["O", 0.3981, 0.0246, 0.498], ["Mg", 0.5266, 0.6643, 0.8465], ["Mg", 0.4312, 0.1886, 0.0703], ["Mg", 0.576, 0.6925, 0.3492], ["Mg", 0.8052, 0.7358, 0.9231], ["O", 0.8061, 0.542, 0.8872], ["Si", 0.8972, 0.1765, 0.2813], ["O", 0.3508, 0.2379, 0.6591], ["O", 0.9423, 0.0403, 0.8045], ["O", 0.5749, 0.1936, 0.1391], ["O", 0.3039, 0.443, 0.3004], ["O", 0.9468, 0.7916, 0.8265], ["Si", 0.8929, 0.6908, 0.5183], ["O", 0.4753, 0.3732, 0.7865], ["O", 0.044, 0.8961, 0.6574], ["Si", 0.4541, 0.3313, 0.6512], ["Mg", 0.62, 0.861, 0.1612], ["O", 0.5566, 0.5593, 0.9802], ["Mg", 0.5447, 0.9413, 0.4453], ["Mg", 0.0809, 0.7204, 0.7135], ["Si", 0.0934, 0.4447, 0.7016], ["O", 0.2809, 0.7443, 0.6098], ["O", 0.933, 0.2508, 0.3976], ["O", 0.7211, 0.4253, 0.36], ["O", 0.7491, 0.8883, 0.9918], ["Mg", 0.8559, 0.2626, 0.0524], ["O", 0.4, 0.9204, 0.8469], ["O", 0.1783, 0.5409, 0.6485], ["N", 0.9695, 0.4431, 0.0579], ["O", 0.2175, 0.726, 0.8362], ["O", 0.7107, 0.0022, 0.1779], ["O", 0.776, 0.4283, 0.5832], ["Si", 0.4087, 0.4315, 0.1984], ["O", 0.9587, 0.2762, 0.8955], ["O", 0.4261, 0.6412, 0.4564], ["O", 0.2323, 0.0008, 0.7055], ["Mg", 0.7124, 0.2762, 0.6381], ["Mg", 0.2118, 0.2448, 0.569], ["O", 0.8533, 0.5883, 0.4294], ["O", 0.5772, 0.0872, 0.3499], ["Mg", 0.6764, 0.357, 0.2117], ["O", 0.653, 0.761, 0.8333], ["O", 0.4261, 0.4553, 0.5729], ["N", 0.5588, 0.2753, 0.5611], ["O", 0.8758, 0.2198, 0.6501], ["Si", 0.9325, 0.9127, 0.7568], ["Mg", 0.0713, 0.8087, 0.4152], ["Mg", 0.013, 0.665, 0.158], ["O", 0.2898, 0.905, 0.0663], ["Si", 0.2533, 0.0093, 0.1547], ["O", 0.5592, 0.7037, 0.1703], ["Mg", 0.1089, 0.5481, 0.4656], ["Mg", 0.2253, 0.5933, 0.2334], ["Mg", 0.3352, 0.3616, 0.9173], ["O", 0.7503, 0.4226, 0.0686], ["O", 0.5185, 0.9162, 0.0351], ["O", 0.8619, 0.6469, 0.0752], ["Si", 0.4943, 0.5778, 0.5646], ["Mg", 0.7854, 0.9291, 0.386], ["O", 0.4197, 0.1815, 0.8991], ["O", 0.1571, 0.3016, 0.2428], ["Mg", 0.7002, 0.7708, 0.6671], ["N", 0.1818, 0.9321, 0.4705], ["N", 0.7657, 0.2104, 0.2401], ["Si", 0.0419, 0.3781, 0.9417], ["Si", 0.7456, 0.5086, 0.4679], ["O", 0.5216, 0.4087, 0.2669], ["Mg", 0.4599, 0.1716, 0.4575], ["Si", 0.4851, 0.6394, 0.0754], ["O", 0.7674, 0.0476, 0.5225], ["O", 0.7019, 0.3048, 0.8219], ["Si", 0.2637, 0.6553, 0.9553], ["Si", 0.317, 0.7289, 0.4693], ["O", 0.3187, 0.9999, 0.2771], ["O", 0.8791, 0.8124, 0.457], ["Mg", 0.8036, 0.1579, 0.8221], ["Si", 0.4025, 0.872, 0.9845], ["Si", 0.7068, 0.9964, 0.6446], ["O", 0.9261, 0.9581, 0.0939], ["O", 0.304, 0.5347, 0.8937], ["O", 0.3113, 0.2396, 0.4098], ["O", 0.9748, 0.2224, 0.1641], ["O", 0.0822, 0.1154, 0.5873], ["O", 0.0282, 0.6845, 0.5401], ["N", 0.9244, 0.0346, 0.322]]}, "run_times": ["r²SCAN and HSE06 on the channel's crystal in our DFT code (8 atoms): 8 s on 16 vCPUs (Intel Xeon).", "melt, quench and vibrations of the glass with PET-MAD, 6 runs (128 atoms): 2,172 to 3,231 s each on 4 vCPUs (AMD EPYC).", "r²SCAN relaxation of the glass in our DFT code, 6 runs (128 atoms): 153 to 487 s each on 16 vCPUs (AMD EPYC, Intel Xeon).", "levels of the glass in our DFT code, once with HSE06 and twice with dielectric-dependent PBE0, 6 runs (128 atoms): 272 to 556 s each on 16 vCPUs (AMD EPYC).", "melt and quench of the insulator on the channel with PET-MAD, 10 runs (296 atoms): 1,374 to 2,069 s each on 16 vCPUs (AMD EPYC).", "r²SCAN relaxation of the stack in our DFT code, 10 runs (392 atoms): 215 to 770 s each on 16 vCPUs (AMD EPYC, Intel Xeon)."]}